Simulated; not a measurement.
{"property": "migration barrier of a dopant or an impurity", "host": "WSe2", "host_structure": "bulk 2H", "guest": "Mo", "defect": "interstitial Mo", "charge": 2, "unpaired_electrons": 4, "choice_of_charge": "A rough first look in r²SCAN tried the charges +4, +3, +2, +1 and 0, and set aside +4, for which it had no lowest form that held its carriers. This one was taken as the lowest of the rest over part of the gap. It needn't be the stable one at a given Fermi level.", "definition": "The highest point of the lowest path that was found on which the guest can travel without end in at least one direction, counted from the defect's lowest form (a form is a relaxed local minimum), at a fixed charge and spin. As for diffusion in equilibrium, the path needn't pass through that form, though a guest that starts there has to get out of it first. The guest may take a host atom's site while that atom stays beside it (within 3.3 Å for the lowest form, unless the path has a lower one, and about 4.7 Å on the way, or 0.3 Å more in the larger cell). It leaves out the energy to form the defect, and any trapping at others.", "method": "Plane-wave PAW DFT in our DFT code, on the host's measured lattice (Schutte et al., 1987, doi:10.1016/0022-4596(87)90057-0), with the supercell fixed and all atoms free, but for one far atom in each layer, whose two coordinates along the layer were fixed to keep the layers in register. Forms were relaxed from many starts and joined by climbing-image elastic bands, in r²SCAN at 420 eV, in 72 sites with one mean-value k-point. The search then went on from its low forms and hops in 192 sites with one mean-value k-point. In all it took 172 relaxations and 98 bands in r²SCAN. r²SCAN's barrier is from single points on the deciding structures, at 520 eV with 2×2×2 k-points. HSE06's adds to each of those the change from r²SCAN to HSE06 in the 72-site cell, where both relaxed the forms and the bands. HSE06 had no search of its own. The number of unpaired electrons was held, and a path on which it changes could be lower. A charged cell has a uniform background, and no correction, which would nearly cancel in a barrier. There is no zero-point, thermal, spin–orbit or added dispersion term.", "known_errors": "Against measured barriers of interstitials, r²SCAN missed 13 in covalent semiconductors, mostly silicon, by 0.11 eV on average (at worst 0.75 too low); 5 of H, Li and He in TiO₂, SnO₂ and In₂O₃ by 0.42 eV on average (at worst 1.15 too low); and 10 loosely measured ones, most in nitrides, by 0.43 eV on average (at worst 1.15 too low). HSE06 did about as well. None was of a halogen or in HfO₂, ZrO₂ or Al₂O₃, and a measured barrier can include trapping or be along a harder direction. The search can miss a lower form or path. A second one, with other random starts and twice the effort, moved 3 of 97 barriers by over 0.1 eV. VASP, on the same structures, came within 0.02 eV of 18 r²SCAN barriers of closed-shell defects in hosts with a gap, on average, and 0.11 at worst.", "doubts": ["Some of these results are doubtful; see the notes after them."], "migration_barrier_eV": {"r2SCAN": 0.92, "HSE06": 0.85}, "r2SCAN_barrier_is_for_travel": "within the (0 0 1) plane", "directions": {"about": "These are r²SCAN's as relaxed, and those by extent count from form A. Directions and planes are in the conventional cell, and stand for their equivalents, which together may span more dimensions than one path does. All but the lowest had a lighter search, and so are upper bounds.", "r2SCAN_barriers_by_extent_of_travel_eV": {"within the (0 0 1) plane": 0.92, "in all three dimensions": 3.35}}, "path": {"about": "Structures and energies here are r²SCAN's as relaxed, before the final single points, and energies count from form A. A letter stands for all of a form's copies by symmetry, and a hop may be taken either way. Up to five of the lowest forms are listed, with those on the path. Other atoms than those named may lie well off their sites.", "forms": {"A": {"r2SCAN_energy_eV": 0.0, "is": "Mo between the sites. Nearest to the guest are 6 Se at 2.54 to 2.60 Å."}, "B": {"r2SCAN_energy_eV": 0.65, "is": "Mo between the sites. Nearest to the guest are 4 Se at 2.38 to 2.44 Å and 1 W at 2.96 Å."}, "C": {"r2SCAN_energy_eV": 2.49, "is": "Mo between the sites, with a displaced Se atom 2.2 Å from it. Nearest to the guest are 1 Se at 2.25 Å, 2 W at 2.47 Å and 2 Se at 2.56 Å."}, "D": {"r2SCAN_energy_eV": 2.63, "is": "Mo between the sites, with a displaced W atom 2.5 Å from it. Nearest to the guest are 4 Se at 2.47 to 2.62 Å, 3 W at 2.51 to 2.57 Å and 2 Se at 2.83 to 2.84 Å."}, "E": {"r2SCAN_energy_eV": 2.98, "is": "Mo 0.8 Å from a site of W, with a displaced W atom 2.4 Å from it. Nearest to the guest are 2 Se at 2.36 to 2.42 Å, 1 W at 2.39 Å, 2 Se at 2.63 Å and 2 W at 2.84 to 2.85 Å."}}, "hops": [{"hop": 1, "between": ["B", "A"], "largest_moves": "Mo by 1.9 Å", "r2SCAN_energies_along_it_eV": [0.65, 0.73, 0.92, 0.65, 0.07, 0.01], "is_the_highest": true, "its_moments_or_occupations_change_on_the_way": true}], "a_sequence_of_hops_that_repeats": [1, 1], "at_the_highest_saddle": "Nearest to the guest are 2 Se at 2.36 to 2.37 Å, 1 Se at 2.61 Å and 2 Se at 2.87 to 2.90 Å."}, "other_spins_with_energies_over_this_lowest_form": [{"unpaired_electrons": 2, "lowest_form_eV": {"r2SCAN": 0.07, "HSE06": 0.03}, "top_of_its_path_eV": {"r2SCAN": 1.0, "HSE06": 1.08}}], "r2SCAN_as_relaxed_by_sites_in_the_supercell_eV": {"72": 1.03, "192": 0.92, "72, for the larger cell's form and saddle": 1.05}, "structures": {"about": "The cells are the host's measured ones. The atoms are those within 4.5 Å of the guest, in Å from it, as r²SCAN relaxed them. The saddle needn't lie beside the lowest form.", "space_group": "P6_3/mmc (194)", "conventional_cell_ang": [[3.282, 0.0, 0.0], [-1.641, 2.842, 0.0], [0.0, 0.0, 12.96]], "supercell_ang": [[13.128, 0.0, 0.0], [-6.564, 11.369, 0.0], [0.0, 0.0, 25.92]], "lowest_form": ["Mo 0.00 0.00 0.00", "Se 0.01 1.90 1.69", "Se -0.01 -1.90 -1.69", "Se 1.67 0.99 -1.69", "Se -1.67 -0.99 1.69", "Se -1.71 1.00 -1.68", "Se 1.71 -1.00 1.68", "W 1.66 -0.94 -3.33", "W -1.66 0.94 3.33", "W -1.68 -0.93 -3.33", "W 1.68 0.93 3.33", "W -0.02 1.93 -3.33", "W 0.02 -1.93 3.33", "Se -3.28 1.88 1.63", "Se 3.28 -1.88 -1.63", "Se 3.29 1.88 1.63", "Se -3.29 -1.88 -1.63", "Se -0.01 3.80 -1.63", "Se 0.01 -3.80 1.63"], "highest_saddle": ["Mo 0.00 0.00 0.00", "Se -0.38 -1.01 -2.10", "Se -0.30 1.51 1.80", "Se 1.41 -1.59 1.51", "Se -1.94 -1.52 1.47", "Se 1.28 1.96 -1.71", "W -0.28 -0.60 3.20", "Se -1.99 2.00 -1.75", "Se 2.91 -0.84 -1.79", "Se 2.97 1.29 1.56", "W -0.36 1.08 -3.47", "Se -3.59 1.29 1.54", "Se -3.62 -0.82 -1.79", "W 1.38 -1.83 -3.56", "W 1.43 2.28 3.32", "Se 1.30 -3.66 -1.81", "W 2.99 -0.61 3.21", "W -2.04 2.26 3.30"]}, "notes_on_the_results": {"doubts": ["r²SCAN's barrier changed by -0.13 eV from the smaller supercell to the larger, so it may not be converged in the cell's size. The larger has twice as many layers but is only 15% wider, so the guest is hardly more dilute along them."]}, "warnings_in_any_run_including_those_set_aside": {"cutoff_below_recommended": "The cutoff of 420 eV is below the recommended 500 eV.", "changed_orbitals": "An atom's p, d or f electrons moved to other orbitals or atoms between two SCF runs.", "lost_moment": "An atom or the cell lost its initial magnetic moment.", "changed_spin": "The magnetic moment of an atom or the cell changed by 0.1 Bohr magnetons between two SCF runs.", "neb_electronic_states": "The barrier may be based on energies from two different electronic states.", "neb_end_point": "The last end point has a residual force of 0.212 eV/Å, so the barrier from this end point is underestimated.", "barrier_in_doubt": "The path is highest at an end point, so it has no barrier, to the accuracy of force_tolerance."}, "run_times": ["a first look at one charge, with several r²SCAN relaxations side by side, in our DFT code (73 atoms): 716 s on 16 vCPUs (AMD EPYC).", "a stretch of the search, which is many r²SCAN relaxations and elastic bands, in our DFT code, 11 runs (73 atoms): 1,506 to 8,493 s each on 16 vCPUs (AMD EPYC).", "r²SCAN single point, in our DFT code, 9 runs (73 atoms): 16 to 52 s each on 16 vCPUs (AMD EPYC).", "a stretch of the search, which is many r²SCAN relaxations and elastic bands, in our DFT code, 7 runs (193 atoms): 4,705 to 10,610 s each on 32 vCPUs (AMD EPYC, Intel Xeon).", "r²SCAN single point, at the higher cutoff and on the finer mesh, in our DFT code, 5 runs (193 atoms): 690 to 1,553 s each on 32 vCPUs (AMD EPYC).", "relaxations in r²SCAN and then in HSE06, in our DFT code, 2 runs (73 atoms): 666 to 1,177 s each on 16 vCPUs (AMD EPYC).", "elastic bands in r²SCAN and then in HSE06, with their ends' relaxations, in our DFT code, 3 runs (73 atoms): 2,395 to 4,357 s each on 16 vCPUs (AMD EPYC).", "HSE06 single point, in our DFT code, 2 runs (73 atoms): 289 to 427 s each on 16 vCPUs (AMD EPYC).", "elastic bands in r²SCAN and then in HSE06, with their ends' relaxations, in our DFT code (73 atoms): 3,535 s on 32 vCPUs (AMD EPYC)."]}